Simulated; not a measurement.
{"formula": "K2SrBe2F8", "space_group": "R-3m", "property": "infrared spectrum", "method": {"name": "r²SCAN, from the harmonic vibrations at Γ and the Born charges", "program": "dft", "known_error": "In our tests of r²SCAN on 200 measured infrared and Raman lines of 41 crystals, half of the frequencies were within 1.6% and nine in ten within 7%, soft ones worst, but no intensity was compared with a measurement."}, "notes": ["By symmetry, the optical modes are 5A1g + 6Eg, seen in Raman spectra alone; 5A2u + 6Eu, seen in infrared spectra alone; and A1u + A2g, seen in neither.", "Only a few kinds of bond are examined in naming a mode's motion, so it may also stretch others.", "The lines are at their harmonic, transverse frequencies, and a negative one is imaginary. Stability away from Γ wasn't calculated. Intensities are areas, averaged over directions and for a mole of the formula as it's written. A relative one has the largest as 100, and is null where symmetry forbids the line. Brackets give the direction of the field that is absorbed. Only the main shares of the kinetic energy are given.", "The remaining notes are on the crystal's structure and ground state.", "The gap of a halide in r²SCAN is typically 25 to 35% too narrow, by our tests."], "caution": "Some of these results are doubtful; see the notes after them.", "values": {"infrared_active_lines": 11, "strongest_line_cm-1": null, "as_calculated_for_the_unstable_structure": {"strongest_line_cm-1": 820, "its_intensity_km_per_mol": 1919, "total_intensity_km_per_mol": 3792, "highest_polar_longitudinal_frequency_cm-1": 907, "lines": [{"frequency_cm-1": -65, "symmetry": "Eu (⊥ c)", "relative_intensity": 9, "raman_active": false, "kinetic_energy": "F 63%, Sr 36%"}, {"frequency_cm-1": 108, "symmetry": "Eg", "relative_intensity": null, "raman_active": true, "kinetic_energy": "F 96%", "motion": "turns BeF₄ groups"}, {"frequency_cm-1": 114, "symmetry": "A2g", "relative_intensity": null, "raman_active": false, "kinetic_energy": "F 100%", "motion": "turns BeF₄ groups"}, {"frequency_cm-1": 118, "symmetry": "A1u", "relative_intensity": null, "raman_active": false, "kinetic_energy": "F 100%", "motion": "turns BeF₄ groups"}, {"frequency_cm-1": 127, "symmetry": "Eu (⊥ c)", "relative_intensity": 5, "raman_active": false, "kinetic_energy": "K 69%, Sr 16%"}, {"frequency_cm-1": 134, "symmetry": "Eg", "relative_intensity": null, "raman_active": true, "kinetic_energy": "K 61%, F 37%"}, {"frequency_cm-1": 146, "symmetry": "A1g", "relative_intensity": null, "raman_active": true, "kinetic_energy": "K 70%, F 25%"}, {"frequency_cm-1": 164, "symmetry": "Eg", "relative_intensity": null, "raman_active": true, "kinetic_energy": "F 58%, K 39%"}, {"frequency_cm-1": 180, "symmetry": "Eu (⊥ c)", "relative_intensity": 19, "raman_active": false, "kinetic_energy": "F 70%, Sr 22%"}, {"frequency_cm-1": 192, "symmetry": "A2u (∥ c)", "relative_intensity": 3, "raman_active": false, "kinetic_energy": "K 71%, Sr 23%"}, {"frequency_cm-1": 196, "symmetry": "A1g", "relative_intensity": null, "raman_active": true, "kinetic_energy": "F 62%, K 29%", "motion": "shifts BeF₄ groups"}, {"frequency_cm-1": 197, "symmetry": "A2u (∥ c)", "relative_intensity": 12, "raman_active": false, "kinetic_energy": "Sr 50%, F 38%"}, {"frequency_cm-1": 272, "symmetry": "Eg", "relative_intensity": null, "raman_active": true, "kinetic_energy": "F 100%", "motion": "bends BeF₄ groups"}, {"frequency_cm-1": 283, "symmetry": "Eu (⊥ c)", "relative_intensity": 0, "raman_active": false, "kinetic_energy": "F 99%", "motion": "bends BeF₄ groups"}, {"frequency_cm-1": 378, "symmetry": "Eu (⊥ c)", "relative_intensity": 1, "raman_active": false, "kinetic_energy": "F 92%", "motion": "bends BeF₄ groups"}, {"frequency_cm-1": 390, "symmetry": "Eg", "relative_intensity": null, "raman_active": true, "kinetic_energy": "F 93%", "motion": "bends BeF₄ groups"}, {"frequency_cm-1": 396, "symmetry": "A2u (∥ c)", "relative_intensity": 3, "raman_active": false, "kinetic_energy": "F 90%", "motion": "bends BeF₄ groups"}, {"frequency_cm-1": 426, "symmetry": "A1g", "relative_intensity": null, "raman_active": true, "kinetic_energy": "F 95%", "motion": "bends BeF₄ groups"}, {"frequency_cm-1": 576, "symmetry": "A2u (∥ c)", "relative_intensity": 0, "raman_active": false, "kinetic_energy": "F 100%", "motion": "stretches Be–F symmetrically"}, {"frequency_cm-1": 576, "symmetry": "A1g", "relative_intensity": null, "raman_active": true, "kinetic_energy": "F 100%", "motion": "stretches Be–F symmetrically"}, {"frequency_cm-1": 816, "symmetry": "Eg", "relative_intensity": null, "raman_active": true, "kinetic_energy": "Be 84%, F 16%", "motion": "stretches Be–F antisymmetrically"}, {"frequency_cm-1": 820, "symmetry": "Eu (⊥ c)", "relative_intensity": 100, "raman_active": false, "kinetic_energy": "Be 84%, F 16%", "motion": "stretches Be–F antisymmetrically"}, {"frequency_cm-1": 825, "symmetry": "A2u (∥ c)", "relative_intensity": 44, "raman_active": false, "kinetic_energy": "Be 79%, F 21%", "motion": "stretches Be–F antisymmetrically"}, {"frequency_cm-1": 856, "symmetry": "A1g", "relative_intensity": null, "raman_active": true, "kinetic_energy": "Be 82%, F 18%", "motion": "stretches Be–F antisymmetrically"}]}}, "structure": {"cell": {"a": 5.368, "c": 20.433}, "sites": [["K", "6c", 0, 0, 0.2016], ["Sr", "3a", 0, 0, 0], ["Be", "6c", 0, 0, 0.4024], ["F", "6c", 0, 0, 0.327], ["F", "18h", 0.1576, 0.8424, 0.573]], "relaxed_in": "r²SCAN", "starting_structure": "a calculated one from the Materials Project"}, "ground_state": {"method": "r²SCAN", "program": "dft", "energy_above_hull_meV_per_atom": 0, "magnetic_order": "none"}, "notes_on_the_results": {"notes": ["No line or strength counts as a value, since the structure is unstable.", "The Born charges, as means over directions and each element's atoms, are 1.20 for K, 2.42 for Sr, 1.76 for Be and −1.04 for F.", "An imaginary frequency means that in r²SCAN the crystal would distort along that vibration. Moving the atoms along the vibration at 65i cm⁻¹ would lower the space group to Cm or C2, or further, depending on how its components are combined."]}, "run_times": {"this_property": ["r²SCAN DFPT Γ-point phonons, permittivity and Born charges with their ground state (13 atoms, 108 k-points, further k-points of its own for the field's response): 36 s on 16 vCPUs (Intel Xeon)."]}}